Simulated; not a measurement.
{"formula": "Sr2CuNpS5", "space_group": "Cmc2_1", "property": "effective masses", "method": {"name": "r²SCAN without spin–orbit coupling or phonons, as the bare bands' conductivity masses, averaged over each edge's carriers at 300 K", "program": "The DFT code and BoltzTraP2 26.3.1", "known_error": "We have no test on magnets or on bands as narrow as its electrons', whose masses depend strongly on the functional, and whose real carriers often hop as small polarons."}, "notes": ["A carrier's mass is the harmonic mean over directions.", "The distance to the next band is the least at one k-point, among the states within 0.1 eV of the edge.", "The moments are held in their order, which a real crystal may have lost at 300 K. Another order, even of nearly the same energy, can halve or double a heavy mass.", "Values are capped at 50 mₑ. A heavier mass is only rough, and the interpolation's noise can make it far too light.", "In reality an actinide's 5f bands are much changed by spin–orbit coupling and by correlation, which are left out, so the figures for any edge that is made of them are only a rough guide.", "Coordinates of k are in the reciprocal axes of the conventional cell.", "The remaining notes are on the crystal's structure and ground state.", "A partly filled 5f shell has several states in r²SCAN, and a calculation can end in one that is up to 0.1 eV per atom above the lowest, with another gap and another ranking of the magnetic orders.", "The ground state's moments on neptunium are the spins alone, without the orbital moments that spin–orbit coupling brings. The real moments on neptunium, and their order, may be quite different, or they may vanish.", "r²SCAN puts the filled 5f levels of neptunium too high and the empty ones too low, so the real gap may be much wider than r²SCAN's.", "With spin–orbit coupling a gap in r²SCAN is usually too narrow, so it needn't be nearer the real one than the gap without.", "r²SCAN can choose the wrong magnetic order, or give one to a crystal that really has none."], "caution": "Some of these results are doubtful; see the notes after them.", "values": {"electron_mass_mₑ": 7.2, "electron_masses_by_direction_mₑ": {"along a": 3.0, "along b": 12, "along c": "over 50"}, "electron_density_of_states_mass_mₑ": 7.2, "effective_density_of_conduction_states_at_300_K_per_cm3": 4.8e+20, "conduction_bottom_at": "zone-boundary point k = (0.5, 0.5, 0.5)", "distance_to_the_next_conduction_band_of_its_spin_eV": 0.23, "hole_mass_mₑ": 2.6, "hole_masses_by_direction_mₑ": {"along a": 1.3, "along c": 3.6, "along b": 8.5}, "hole_density_of_states_mass_mₑ": 4.3, "effective_density_of_valence_states_at_300_K_per_cm3": 2.2e+20, "valence_top_at": "zone-boundary point k = (0, 1, 0)", "distance_to_the_next_valence_band_of_its_spin_eV": 0.0}, "structure": {"cell": {"a": 4.006, "b": 17.054, "c": 12.376}, "sites": [["Sr", "4a", 0, 0.1111, 0], ["Sr", "4a", 0, 0.1173, 0.3608], ["Cu", "4a", 0, 0.4351, 0.2643], ["Np", "4a", 0, 0.1992, 0.6702], ["S", "4a", 0, 0.0491, 0.6729], ["S", "4a", 0, 0.2968, 0.0243], ["S", "4a", 0, 0.3035, 0.318], ["S", "4a", 0, 0.3511, 0.6785], ["S", "4a", 0, 0.501, 0.4218]], "relaxed_in": "r²SCAN", "starting_structure": "a calculated one from the Alexandria database"}, "ground_state": {"method": "r²SCAN", "program": "dft", "energy_above_hull_meV_per_atom": 45, "magnetic_order": "antiferromagnetic"}, "notes_on_the_results": {"notes": ["Spin–orbit coupling, which is left out, takes much of r²SCAN's gap, so the real masses may be far from these, and even several times lighter.", "Electrons, whose edge lies at the zone-boundary point k = (0.5, 0.5, 0.5): 3.00 mₑ along a, 12.4 along b and 230 along c, with a harmonic mean of 7.16. Their density-of-states mass, with all bands and valleys, is 7.16 mₑ. At the edge's own wavevector, the next band of its spin lies 0.37 eV higher. Among the states within 0.1 eV of the edge, that vertical distance falls to about 0.23 eV.", "HSE06 puts the valence top at Γ, so the holes' masses may differ from these.", "The gap of these bands, 0.32 eV, is well under HSE06's, 0.60, so their edges may be other states than the real ones, or have other shapes."]}, "run_times": {"this_property": ["r²SCAN single point with band energies, 7 runs (18 atoms, 120 k-points, spin-polarised): from 3.5 min (bands at 255 k-points) to 11 min (bands at 43 k-points) on 16 vCPUs, summing to 49 min.", "BoltzTraP2, band interpolation and Boltzmann transport (18 atoms, 14 bands, 507 irreducible k-points): 6 s on 4 vCPUs (AMD EPYC).", "Together these used 13 vCPU-hours."]}}